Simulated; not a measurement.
{"material": "amorphous As₂₅Sb₅Se₄₁.₃Te₂₈.₇", "family": "chalcogenide glasses", "design": {"Ge": 0, "As": 25, "Sb": 5, "Si": 0, "Ga": 0, "chalcogens": {"Se": 59, "Te": 41}}, "nominal_atomic_percent": {"As": 25, "Sb": 5, "Se": 41.3, "Te": 28.7}, "method": "One small cell of this glass, which a learned potential quenched from the melt. r²SCAN-D3 in the DFT code relaxed the atoms without spin, in a cell whose volume the potential had set, and HSE06 was run on the result. A gap lies between a cell's highest filled and lowest empty levels at Γ. The gap without tail states leaves about four orbitals per hundred atoms out of each band. The formation energy is from the elements' crystals, with no correction. The quench is many orders of magnitude faster than any real melt's, and the glass has no hydrogen or pores, so a deposited film may be denser or lighter. This composition may crystallise or unmix when it is really melted. In tests r²SCAN-D3 lowered the potential's resting cells by 20 to 75 meV/atom, so the potential's structures are approximate. No glass with Sb and without Ge was compared with measurements. In such selenides this potential has given Sb four Se at 2.72 Å, where measured Ge–Ga–Sb–Se glasses have three at 2.58 Å, so this network may be its artefact.", "check_against_measurements": "None of these values has been checked against measurements.", "atoms_in_the_cell": {"As": 20, "Sb": 4, "Se": 33, "Te": 23}, "shows_crystalline_order": false, "formation_energy_ev_per_atom": 0.01, "r2scan_gap_ev": 0.819, "r2scan_gap_without_tail_states_ev": 1.354, "hse06_gap_ev": 1.179, "hse06_gap_without_tail_states_ev": 1.787, "relaxation": {"converged": true, "steps": 35, "energy_change_ev": -2.941, "largest_force_left_ev_per_angstrom": 0.04}, "structure_from_the_learned_potential": {"cubic_cell_side_angstrom": 13.695, "positions_angstrom": {"As": [[4.163, 4.87, 9.935], [13.37, 11.611, 5.393], [1.578, 3.036, 2.673], [8.401, 4.549, 9.767], [10.122, 7.658, 4.123], [7.011, 4.612, 6.555], [1.784, 5.533, 2.538], [5.808, 10.954, 5.142], [8.791, 6.876, 12.053], [11.951, 4.727, 9.172], [5.388, 4.302, 12.074], [5.946, 2.448, 1.181], [3.483, 9.949, 2.699], [9.779, 12.023, 10.744], [9.136, 11.061, 3.66], [2.384, 13.111, 4.12], [6.792, 7.712, 8.979], [1.085, 6.919, 9.576], [8.691, 0.723, 2.817], [4.525, 3.406, 4.441]], "Sb": [[12.389, 4.45, 0.726], [10.638, 13.37, 7.324], [8.774, 1.141, 12.86], [3.709, 0.801, 10.682]], "Se": [[2.049, 11.387, 5.782], [2.194, 3.038, 5.002], [2.618, 3.031, 9.778], [3.015, 6.72, 11.029], [0.528, 9.139, 10.512], [12.815, 12.012, 7.705], [3.995, 2.804, 13.408], [1.006, 5.574, 0.299], [6.567, 0.308, 0.285], [2.047, 11.804, 2.106], [0.081, 0.092, 4.417], [8.895, 3.563, 7.633], [10.535, 9.783, 5.201], [8.605, 9.326, 8.982], [5.491, 2.739, 6.567], [11.903, 9.083, 11.012], [10.581, 12.952, 3.238], [10.457, 0.418, 9.816], [9.068, 2.115, 4.749], [11.72, 1.948, 6.532], [6.925, 13.354, 8.256], [12.91, 3.193, 2.943], [4.967, 1.405, 3.128], [7.015, 8.888, 5.509], [10.441, 3.829, 10.842], [10.175, 12.627, 13.048], [6.518, 7.362, 11.385], [5.624, 11.106, 2.731], [7.796, 12.3, 5.27], [9.679, 2.306, 1.301], [7.286, 12.285, 10.701], [13.423, 5.437, 10.915], [5.192, 9.519, 8.859]], "Te": [[0.415, 8.516, 3.478], [0.528, 11.973, 12.359], [4.003, 11.111, 12.481], [11.821, 7.858, 2.08], [4.429, 13.37, 8.134], [0.153, 7.249, 5.935], [13.331, 2.563, 8.356], [10.738, 7.968, 8.995], [6.8, 10.829, 12.845], [6.729, 2.59, 10.572], [5.568, 7.29, 4.0], [0.457, 0.431, 0.428], [8.228, 5.7, 0.687], [3.446, 8.852, 0.266], [7.594, 8.218, 1.618], [4.285, 5.669, 1.786], [1.114, 13.365, 10.098], [3.287, 8.731, 7.361], [7.967, 4.316, 4.058], [11.468, 5.936, 5.638], [9.453, 9.165, 13.262], [4.079, 6.336, 6.257], [12.881, 2.292, 12.555]]}}, "structure_relaxed_by_dft": {"cubic_cell_side_angstrom": 13.695, "positions_angstrom": {"As": [[4.244, 4.66, 10.196], [13.245, 12.049, 5.267], [1.82, 3.479, 2.515], [8.232, 4.433, 9.612], [9.905, 7.912, 3.751], [6.844, 4.395, 6.696], [2.016, 5.947, 2.257], [5.693, 10.715, 5.111], [9.175, 7.071, 12.474], [11.803, 4.87, 9.04], [5.467, 4.173, 12.343], [5.98, 1.997, 1.18], [3.255, 9.704, 2.809], [9.908, 12.223, 10.132], [8.93, 11.34, 3.49], [2.648, 12.596, 4.652], [7.075, 7.691, 9.106], [1.256, 6.754, 9.444], [8.752, 1.254, 2.873], [4.768, 3.085, 4.236]], "Sb": [[12.471, 4.426, 0.554], [10.447, 0.332, 6.944], [8.925, 0.88, 12.638], [3.721, 0.568, 10.521]], "Se": [[1.563, 10.981, 6.15], [2.446, 3.387, 4.841], [2.583, 2.9, 10.184], [2.976, 6.538, 11.085], [0.601, 9.135, 9.929], [12.283, 12.249, 7.426], [4.168, 2.345, 13.282], [0.972, 5.779, 0.103], [6.889, 13.607, 0.32], [1.869, 11.664, 2.54], [0.852, 0.436, 5.039], [8.837, 3.359, 7.532], [10.334, 9.974, 4.891], [8.756, 9.422, 8.976], [5.398, 2.47, 6.49], [12.216, 9.041, 10.949], [10.423, 13.23, 3.404], [10.557, 0.768, 9.523], [9.671, 3.017, 4.269], [12.061, 2.308, 6.284], [6.97, 0.091, 8.24], [13.126, 3.413, 2.84], [4.739, 0.983, 2.987], [6.879, 8.615, 5.65], [10.288, 4.136, 10.829], [10.459, 12.382, 12.434], [7.015, 6.96, 11.466], [5.463, 10.701, 2.701], [7.521, 12.252, 5.219], [9.983, 2.091, 1.013], [7.452, 12.661, 10.341], [13.329, 5.555, 10.759], [5.312, 9.19, 9.651]], "Te": [[0.042, 8.682, 4.023], [0.998, 12.118, 12.696], [4.145, 11.247, 12.953], [12.012, 7.662, 2.151], [4.531, 13.047, 8.062], [13.515, 6.623, 5.832], [13.371, 2.869, 8.362], [11.002, 8.283, 8.693], [6.965, 10.519, 12.417], [6.745, 2.55, 10.688], [5.3, 7.019, 4.431], [0.391, 0.576, 0.696], [8.412, 5.532, 0.78], [3.08, 8.959, 0.282], [6.441, 7.448, 1.406], [4.485, 5.28, 1.561], [1.138, 13.157, 10.165], [3.567, 8.995, 7.736], [7.747, 4.726, 4.224], [10.695, 6.454, 5.784], [8.762, 9.311, 0.389], [3.494, 6.489, 6.696], [12.872, 2.177, 12.514]]}}, "run_times": ["a learned potential's quench at 0.5 K/ps in LAMMPS, 4 melts to a run, 4 runs (400 to 401 atoms): 5,746 to 7,289 s each on 4 vCPUs (AMD EPYC).", "a learned potential's quench of 6 small cells in LAMMPS (80 atoms): 158 s on 4 vCPUs (AMD EPYC).", "r²SCAN-D3 relaxation, 6 runs (80 atoms): 323 to 814 s each on 16 vCPUs (AMD EPYC, Intel Xeon).", "r²SCAN-D3 single point, 6 runs (80 atoms): 10 to 43 s each on 16 vCPUs (AMD EPYC, Intel Xeon).", "HSE06 single point, 6 runs (80 atoms): 30 to 77 s each on 16 vCPUs (AMD EPYC, Intel Xeon)."]}